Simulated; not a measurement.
{"property": "adsorption energy beyond DFT", "adsorbate": "SiH3(NMe2)", "adsorbate_name": "(dimethylamino)silane", "adsorbate_formula": "C2H9NSi", "surface": "bare cubic TaN(100), distorted", "series": ["Adsorption of the dimethylaminosilanes on bare cubic TaN(100), distorted, changing the number of amino groups", "Adsorption of the monoaminosilanes on bare cubic TaN(100), distorted, changing the amino group", "Adsorption of SiH3(NMe2) on the bare (100) faces of cubic nitrides and carbides, changing the compound"], "definition": "The energy of the slab with one adsorbate, less those of the relaxed clean slab and the free adsorbate, so that a negative one means binding. It has no zero-point, thermal or spin–orbit term.", "slab": "The slab was cut from the bulk crystal, with 3 atomic layers. The lowest is held at the bulk's places. The best arrangements from annealing with the learned potential PET-MAD-S were at most 0.01 eV lower in DFT. Its cell has 48 Ta and 48 N, and one adsorbate on one side, which is 0.65 per nm².", "structures": "A value beyond DFT is from single points on r²SCAN+rVV10's lattice and structures, and not at its own minimum. The structure with the adsorbate is the lowest found in which it stays whole, from poses that learned potentials proposed. Its Si is bonded to 1 N of the surface; 2 of its H are each bonded to 1 Ta of the surface; its N is bonded to 1 Ta of the surface.", "methods": {"RPA": "Exact exchange and the RPA's correlation on PBEsol's orbitals, with PAW, cutoffs of 570 eV for the orbitals and 200 eV for the response, and the DFT code's own corrections for that cutoff and for the mesh. It takes the whole slab, without spin, in a cell 22 Å high, with a shifted 2×2 mesh, and the free adsorbate in a box. The slab has Fermi–Dirac smearing of 0.1 eV.", "the functionals": "Plane-wave PAW DFT, with a dipole correction and Gaussian smearing of 0.2 eV, extrapolated to none. r²SCAN+rVV10 relaxed the slabs at a cutoff of 570 eV with a Γ-centred 3×3 mesh. rev-vdW-DF2 and vdW-DF2 each relaxed the lowest structure and its references again, with no search of its own (so a looser form may be lower in it) and with the slab scaled to its own lattice, at 510 eV (570 for vdW-DF2). The free adsorbate is in a box, at Γ with 0.01 eV of smearing, relaxed from a conformer that the learned potential OrbMol chose. The DFT code's cutoffs are the middle of a smooth edge, and its single points have its search for lower electronic states. The slab's runs have no spin."}, "known_errors": {"beyond DFT": "This sort of face and adsorbate is unchecked against measurements. In tests of convergence alone, a finer mesh or a higher response cutoff moved the RPA by 0.01 eV (1%) on average.", "the functionals": "Against 5 measured energies of small molecules on RuO₂, IrO₂ and TiN, r²SCAN+rVV10 failed our check. It missed them by 0.47 eV on average (41% of their mean), mostly binding too strongly. The other methods' errors in the energies were 31% in rev-vdW-DF2, 17% in vdW-DF2 and 36% in RPBE. None of those adsorbates had Si. Against the RPA on its own structures, on Cu, Ru, Mo and TiN, r²SCAN+rVV10 bound molecules more strongly by 0.42 eV on average (44%, in 38 cases), and atoms and radicals by 0.45 eV (12%, in 17). rev-vdW-DF2 did so by 21% and 13%. In 70 random cases, two searches that were at least as thorough as this one differed by over 0.05 eV in five (by up to 1.2 eV, or about 50%), and in a sixth only one of them found a minimum with the molecule whole. So a lower structure is missed in a few per cent or more. In 25 cases, 1.3 to 2 times the area moved the energy by 0.02 eV on average (1%), and 0.19 at most. On ten metallic faces two more held layers moved CO's and O's energies by 0.06 eV on average (2%), and by 0.13 at most. "}, "notes": ["Real cubic TaN has vacancies. This perfect, thin slab distorts, which lifts one top N in four and lowers the energy by about 0.17 eV for each top Ta. That pattern is this cell's, not a measured one, and an adsorbate can change it.", "The energies here count from a higher, metastable form."], "adsorption_energy_eV": {"RPA": -1.94, "r²SCAN+rVV10": -2.36, "rev-vdW-DF2": -2.03, "vdW-DF2": -1.2}, "agreement": "All the methods agree on the sign.", "structure": {"about": "In Å, from the slab's nearest atom, with z along the outward normal.", "cell_ang": [[12.409, 0.0, 0.0], [0.0, 12.409, 0.0], [0.0, 0.0, 26.0]], "adsorbate": ["Si 0.08 -0.09 1.74", "H -1.11 -1.29 1.73", "H 1.21 1.11 1.78", "H -0.81 0.72 2.64", "C 2.47 -0.83 3.00", "N 1.29 -1.32 2.25", "C 0.80 -2.52 2.96", "H 3.24 -1.61 3.00", "H 2.19 -0.62 4.04", "H 2.87 0.07 2.55", "H 1.60 -3.26 2.99", "H 0.51 -2.26 3.99", "H -0.06 -2.95 2.45"], "nearest_atoms_of_the_slab": ["N 0.00 0.00 0.00", "Ta -1.65 -1.62 -0.14", "Ta 1.70 1.64 -0.11", "Ta 1.75 -1.73 -0.08", "N 3.17 -0.04 0.10", "N 0.00 -3.17 -0.02", "N -3.04 0.03 0.25", "N 3.17 -3.20 0.60", "N -0.05 3.12 0.02", "N 3.13 3.11 0.60", "Ta -1.72 1.68 -0.18", "N -3.15 -3.14 0.20", "Ta 4.55 -1.72 -0.15", "Ta 1.69 -4.61 -0.16", "Ta 4.52 1.65 -0.14", "Ta -1.67 -4.76 -0.16"]}, "run_times": ["the RPA on PBEsol's orbitals, in the DFT code, 2 runs (96 to 109 atoms): 456 to 472 s each on one H200.", "the RPA on PBEsol's orbitals, for the free adsorbate, in the DFT code (13 atoms): 30 s on one H200."]}